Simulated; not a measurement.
{"formula": "CrRuGa", "space_group": "I4mm", "property": "magnetic ordering temperature, exchange couplings and magnons", "method": {"name": "r²SCAN linear response, with a classical Monte Carlo", "program": "The DFT code and UppASD 6.0.2"}, "notes": ["The spins are turned slightly, with all the electrons free to relax, and the energy is mapped on E = −Σ J e·e over pairs of unit vectors, so a positive J favours parallel spins.", "The model leaves out anisotropy, which can hold a collinear order against a small gain.", "The Curie–Weiss temperature is much rougher than an ordering temperature, and can have the wrong sign where couplings compete.", "A coupling's neighbours are the number of such pairs that an atom of its first site has, on average.", "The remaining notes are on the crystal's structure and ground state.", "r²SCAN puts the magnetic metals Cr, Fe and Co too low in energy beside many of their compounds, so one that has been made can seem unstable, most of all where that element is among its competing phases.", "r²SCAN can give a metal moments that are too large, or that the real one lacks, and can choose the wrong order.", "r²SCAN's large moments on Cr made several metals' volumes over 5% too large in our tests."], "caution": "Some of these results are doubtful; see the notes after them.", "structure": {"cell": {"a": 3.052, "c": 8.742}, "sites": [["Cr", "2a", 0, 0, 0], ["Ru", "2a", 0, 0, 0.3328], ["Ga", "2a", 0, 0, 0.6719]], "relaxed_in": "r²SCAN", "starting_structure": "a calculated one from the Alexandria database"}, "values": {"neel_temperature_K": null, "mean_field_temperature_K": null, "curie_weiss_temperature_K": -1060, "model_keeps_the_order": false, "magnon_bandwidth_meV": null, "mean_spins_with_what_they_induce_μB": {"Cr": 2.5}, "chief_couplings": [{"pair": "Cr–Cr", "distance_Å": 3.05, "neighbours": 4, "spins": "opposed", "J_meV": -31.6}, {"pair": "Cr–Cr", "distance_Å": 4.32, "neighbours": 2, "spins": "parallel", "J_meV": 6.9}, {"pair": "Cr–Cr", "distance_Å": 4.32, "neighbours": 2, "spins": "parallel", "J_meV": 0.5}, {"pair": "Cr–Cr", "distance_Å": 4.87, "neighbours": 8, "spins": "half opposed", "J_meV": -14.9}, {"pair": "Cr–Cr", "distance_Å": 6.1, "neighbours": 4, "spins": "parallel", "J_meV": -6.4}, {"pair": "Cr–Cr", "distance_Å": 6.51, "neighbours": 8, "spins": "parallel", "J_meV": 1.4}, {"pair": "Cr–Cr", "distance_Å": 6.51, "neighbours": 8, "spins": "opposed", "J_meV": 0.2}, {"pair": "Cr–Cr", "distance_Å": 6.82, "neighbours": 8, "spins": "opposed", "J_meV": -3.4}, {"pair": "Cr–Cr", "distance_Å": 8.63, "neighbours": 2, "spins": "parallel", "J_meV": -7.0}, {"pair": "Cr–Cr", "distance_Å": 8.63, "neighbours": 2, "spins": "parallel", "J_meV": -3.5}]}, "ground_state": {"method": "r²SCAN", "program": "dft", "energy_above_hull_meV_per_atom": 72, "magnetic_order": "antiferromagnetic"}, "notes_on_the_results": {"notes": ["In this calculation it is a metal. The moment on Ru (0.18 μB) counts as induced, and not as a spin. Induced moments are by Hirshfeld's partitioning.", "All of one atom's couplings add up to: Cr +125 meV. In such a sum each counts as positive where it favours this order. The model fades them out between 12 and 24 Å, and each sum is of the faded ones, though the chief couplings are given whole. Pairs that the crystal's symmetry relates have different couplings in this order, which no Heisenberg model on a rigid lattice would give. The couplings are therefore averaged, and then add up to: Cr +135 meV. In the model, parallel spins lie 204 meV per spin above this order, with the structure held.", "Cooled in UppASD, the model ends in a spiral or canted state, 0.24 meV per spin below this order. That gain is 0.4% of the cooled state's energy. In that state the Cr–Cr pairs at 4.87 Å that are parallel in this order have a mean cosine of −1.00, and the Cr–Cr pairs at 4.87 Å that are opposed in this order have a mean cosine of +0.94. That is for the averaged couplings. With those that were calculated, a small turn lowers this order's energy markedly, so a canted state or another order may lie lower.", "In a classical Monte Carlo (UppASD) the cooled state orders at 241 K, against 524 K in mean field. Since that state isn't the collinear order that was calculated, neither of its temperatures is given as a value. Couplings from small turns may not hold so far from the calculated order, so they suggest only that turning some spins would lower it.", "The response is on a k-mesh of 1,296 points, with a smearing of 0.1 eV.", "A metal's distant couplings converge slowly. In our test on 142 metals of up to 16 atoms, by the force theorem, a k-mesh 1.5 times as fine, with the couplings faded out by 36 Å, changed the mean-field temperature by a median 1%. It changed those stiffnesses and magnon speeds that we would give as values by a median 3%, and one in ten by over 14%, and it reversed the order's stability against small turns in 9 of the metals."]}, "run_times": {"this_property": ["r²SCAN single point (6 atoms, 200 k-points, spin-polarised, light settings): 8 s on 4 vCPUs (Intel Xeon).", "r²SCAN single point with exchange couplings (6 atoms, 1,296 k-points, spin-polarised): 5.1 min on 16 vCPUs (Intel Xeon).", "UppASD, classical Heisenberg Monte Carlo temperature scan with the model's ground state (2 spins and 1,452 couplings per cell, supercells of some thousands of spins): 7.2 min on 4 vCPUs (AMD EPYC).", "Together these used 1.8 vCPU-hours."]}}